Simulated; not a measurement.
{"formula": "Zr2CuZn3", "space_group": "P6_3/mmc", "property": "optical response and colour of a metal", "method": {"name": "r²SCAN", "program": "dft", "known_error": "In our tests on 21 metals, its reflectance near 633 nm missed the measured one by 4 percentage points in the median, but by 19 to 28 in copper, TiN and AuAl₂, and in an earlier test by 38 in VN."}, "notes": ["The spectrum is that of independent particles, without local fields or spin–orbit coupling. The free electrons' damping isn't calculated, but taken as 0.1 eV. The transitions between bands are smeared by 0.1 eV, and their lifetimes, which would smooth peaks and dips, are left out.", "A reflectance is a flat surface's at normal incidence, and the colour is that of its mirror reflection in daylight. They and ε are means over polarisations. The film is free-standing and has that mean ε, and the sunlight is AM1.5G. The sphere is far smaller than the wavelength, and a value for a range is a mean over photon energy.", "These are the figures of the magnetic order that is given, and can change much with that order. The plasma energy and colour can be far off if the moments are false.", "The lowest plasmon is taken as the first energy at which ε₁ rises through zero with an ε₂ under 2, or under 5 if that zero is sharp. The strongest peak of energy loss can lie far higher. Over 8 eV ε₁ often grazes zero, so the plasmon can be many eV wide, and another zero could have counted. Its energy hasn't been tested against measurement.", "The remaining notes are on the crystal's structure and ground state.", "r²SCAN can give a metal moments that are too large, or that the real one lacks, and can choose the wrong order."], "structure": {"cell": {"a": 5.19, "c": 8.33}, "sites": [["Zr", "4f", "1/3", "2/3", 0.063], ["Cu", "2a", 0, 0, 0], ["Zn", "6h", 0.8327, 0.6654, 0.25]], "relaxed_in": "r²SCAN", "starting_structure": "a calculated one from the Alexandria database"}, "values": {"unscreened_plasma_energy_of_free_electrons_eV": 3.69, "least_unscreened_plasma_energy_over_polarisations_eV": 2.99, "polarisation_of_plasmon_and_onset": "across c", "lowest_plasmon_eV": 14.81, "interband_onset_eV": null, "reflectance_percent": {"450 nm": 48, "550 nm": 53, "633 nm": 57, "650 nm": 59}, "permittivity_at_633_nm": {"ε1": -4.9, "ε2": 17}, "interband_ε2": {"0.5 eV": 68, "0.75 eV": 49, "1 eV": 39, "1.25 eV": 34, "1.5 eV": 28, "2 eV": 16, "3 eV": 10, "5 eV": 7.8}, "plasmonic_quality_−ε1/ε2_at_633_nm": 0.29, "colour_CIELAB": {"L*": 78, "a*": 0, "b*": 5, "C*": 5}, "sunlight_absorbed_by_an_opaque_piece_percent": 40, "daylight_through_a_10_nm_film_percent": 28, "width_of_hyperbolic_range_eV": 0.0, "absorption_of_a_small_sphere_in_water_um2_per_um3": {"400 to 700 nm": 20, "700 to 1350 nm": 4.8}, "mean_interband_ε2_from_800_to_2500_nm": 42}, "ground_state": {"method": "r²SCAN", "program": "dft", "energy_above_hull_meV_per_atom": 21, "magnetic_order": "ferromagnetic"}, "notes_on_the_results": {"notes": ["The free electrons' plasma energy is 3.69 eV (4.0 across c and 3.0 along c). The plasmon is given for light polarised across c, where the crystal conducts best. That polarisation's ε₁ first rises through zero at 3.08 eV, but with an ε₂ of 8.9 that is too damped to count as a plasmon. The lowest zero that is sharp, or has little loss, is the plasmon at 14.81 eV.", "Up to 8 eV, the mean ε₂ of the transitions between bands has a local peak of 11 at 6.0 eV. For light polarised across c, the ε₂ of the transitions between bands is already over 1 at 0.3 eV, the lowest energy that is looked at, so no onset is given. A clear window, in which it stays under 1 just above the plasmon, is looked for only where the plasmon lies under 5 eV.", "The absorption of a small sphere of it in water has no strong, clear peak between 0.5 and 5 eV, but rises to 54 μm² per μm³ by 5 eV. The sphere's plasmon needs ε₁ near −3.5 and a small ε₂.", "From 0.34 eV to 0.63 eV, ε₁ is negative for one polarisation and positive for another, and that is the widest of several such stretches. But to count as hyperbolic it has to be larger in size than ε₂ in both, and no such range is 0.05 eV wide. Within that stretch it comes nearest at 0.49 eV, where ε is −46 + 74i across c and 15 + 92i along c."]}, "run_times": {"this_property": ["r²SCAN single point with independent-particle optics (12 atoms, 600 k-points, 163 bands, k·p interpolation between the k-points, spin-polarised): 75 s on 16 vCPUs (AMD EPYC)."]}}